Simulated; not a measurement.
{"formula": "HoCoGe2", "space_group": "Cmcm", "property": "Bader charges", "method": {"name": "r²SCAN, with Bader's analysis of the density", "program": "our DFT code", "known_error": "In our tests on ten compounds of lanthanides with 4f in the core, our DFT code's charge on the lanthanide was 0.03 to 0.08 e higher than VASP's, and no other element's differed by more."}, "notes": ["Sites are numbered by element in the order of the structure's list, and are given only where an element's atoms differ by 0.05 e or more.", "A Bader charge is not an oxidation state: in a salt it's usually smaller, and in an alloy it also counts how the atoms share the space.", "Our own script averages the atoms' charges, and gives any maximum of the density on a bond between two like atoms of a non-metal or metalloid to those atoms.", "Electrons between the atoms, as in an electride, count as an atom's unless the density has a maximum there.", "The remaining notes are on the crystal's structure and ground state.", "A real form can lie above another if it is made at high pressure or temperature. DFT can also misrank two forms, as r²SCAN puts rutile above anatase, and hcp Co above bcc.", "Ho is calculated as trivalent, with its 4f electrons held in the core, so their moment and levels are left out. Its PAW file is pslibrary's, regenerated with an added f projector that was set by agreement with VASP.", "r²SCAN puts the magnetic metals Cr, Fe and Co too low in energy beside many of their compounds, so one that has been made can seem unstable, most of all where that element is among its competing phases."], "caution": "The crystal's structure or ground state is in some doubt; see the notes after the results.", "values": {"mean_charges_e": {"Ho": 1.63, "Co": -0.57, "Ge": -0.53}, "charges_of_unlike_sites_e": {"Ge1": -0.79, "Ge2": -0.28}, "mean_basin_volumes_Å3": {"Ho": 16.3, "Co": 14.0, "Ge": 19.4}}, "structure": {"cell": {"a": 4.094, "b": 16.414, "c": 4.108}, "sites": [["Ho", "4c", 0, 0.1102, 0.25], ["Co", "4c", 0, 0.3195, 0.25], ["Ge", "4c", 0, 0.4555, 0.25], ["Ge", "4c", 0, 0.7493, 0.25]], "relaxed_in": "r²SCAN", "starting_structure": "a calculated one from the Materials Project"}, "ground_state": {"method": "r²SCAN", "program": "our DFT code", "energy_above_hull_meV_per_atom": 15, "magnetic_order_without_4f_moments": "none"}, "notes_on_the_results": {"notes": ["The remaining notes are on the crystal's structure and ground state.", "Another structure of this formula, one built by analogy with a form of HoIrGe₂, in space group Immm, lies 6 meV per atom below the crystal."]}, "run_times": {"this_property": ["Our DFT code, r²SCAN single point with Bader charges (8 atoms, 630 k-points): 47 s on 4 vCPUs (AMD EPYC)."]}}